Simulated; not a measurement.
{"formula": "NaTi2(PO4)3", "space_group": "R-3c", "property": "lattice thermal conductivity", "of": {"temperature_K": 600}, "method": {"name": "the phonons' Boltzmann equation with three-phonon, four-phonon and isotope scattering, and wave-like tunnelling between branches, on forces from r²SCAN", "program": "The DFT code, phono3py 4.13 and FourPhonon 1.3, with our own scripts for the force constants", "known_error": "In our tests near 300 K, some in PBEsol, crystals that were too anharmonic for this method or had imaginary modes came out at 0.3 to 4 times the measured value."}, "notes": ["The crystal is taken as perfectly ordered, and any mixing of its elements on one kind of site, as in a solid solution, would usually lower the conductivity, and greatly if their masses differ widely.", "An element's sites are numbered in the order in which the structure lists them.", "Wavevectors q are in the reciprocal axes of the conventional cell.", "The remaining notes are on the crystal's structure and ground state.", "The gap in r²SCAN is typically 20 to 30% too narrow, by our tests."], "caution": "Some of these results are doubtful; see the notes after them.", "structure": {"cell": {"a": 8.541, "c": 21.722}, "sites": [["Na", "6b", 0, 0, 0], ["Ti", "12c", 0, 0, 0.1441], ["P", "18e", 0.2877, 0, 0.25], ["O", "36f", 0.0187, 0.1952, 0.1923], ["O", "36f", 0.0269, 0.1914, 0.913]], "relaxed_in": "r²SCAN", "starting_structure": "a calculated one from the Materials Project"}, "values": {"conductivity_W_per_m_K": null}, "ground_state": {"method": "r²SCAN", "program": "dft", "energy_above_hull_meV_per_atom": 0, "magnetic_order": "none"}, "notes_on_the_results": {"notes": ["The conductivity isn't settled, since at 600 K the calculated widths of its phonons are on average 8.5% of their frequencies, and we trust this perturbation theory only up to 8%. Without four-phonon scattering, whose calculated rates are unsure once they are so high, the mean width would be 5.1%. The fitted force constants give no imaginary phonon.", "The solution itself came to 1.73 W/(m K), as a mean over directions. That and the figures below may be far off, and count as no values. In our tests, crystals that were too anharmonic mostly came out at 0.4 to 0.9 times their measured conductivities, but CuI at 4 times. The force constants were fitted to the forces in 40 randomly displaced supercells, with Born charges found by perturbation theory with r²SCAN.", "By direction, the solution came to 1.80 W/(m K) in the plane of a and b, and 1.58 along c.", "The heat capacity is 2.82 MJ/(m³ K). In displacements as large as classical thermal motion's, the cubic forces are 19% of the harmonic ones. The strongest bonds set that figure, which says little of a loosely held atom. Over all the modes, most of which carry little heat, the phonons' widths are on average 8.5% of their frequencies, and would be 5.1% without four-phonon scattering. Four-phonon collisions make 29% of the scattering of those that carry the heat.", "Half of the heat is carried by phonons below 77 cm⁻¹, and nine tenths below 389, in a spectrum that reaches 1241 and whose widest gap runs from 679 to 984. Half is carried by free paths of over 2.8 nm, in modes that hold 0.55% of the heat capacity. Half is carried by phonons that are faster than 3.3 km/s, and half by those that live longer than 0.77 ps. These medians follow whichever modes still carry the heat, so more scattering can raise them.", "By frequency, in steps of 50 cm⁻¹ from zero, the shares of the heat are 38, 21, 10, 6, 5, 4, 3, 3, 2 and 2%, with 5% above 500. By branch, counted from the lowest at each wavevector, the first 6 carry 18, 25, 4, 0, 9 and 3%, and the other 102 together 41%.", "These are the 8 modes with the largest shares of the heat on this mesh of 225 wavevectors, each with its number of equivalent wavevectors, its frequency, speed and lifetime, and their joint share: branch 2 at q = (1/5, 0, 0), ×6, 43 cm⁻¹, 4.7 km/s, 4.7 ps, 7.6%; branch 2 at q = (0, 1/5, 1/3), ×6, 45 cm⁻¹, 4.0 km/s, 6.3 ps, 6.1%; branch 5 at q = (1/5, 0, 0), ×6, 77 cm⁻¹, 7.3 km/s, 1.4 ps, 5.5%; branch 2 at q = (1/5, 0, 1/3), ×6, 50 cm⁻¹, 4.3 km/s, 4.5 ps, 5.2%; branch 1 at q = (1/5, 0, 0), ×6, 40 cm⁻¹, 4.1 km/s, 3.9 ps, 4.7%; branch 1 at q = (0, 1/5, 1/3), ×6, 44 cm⁻¹, 4.1 km/s, 4.2 ps, 4.2%; branch 1 at q = (1/5, 0, 1/3), ×6, 47 cm⁻¹, 4.2 km/s, 2.7 ps, 2.8%; branch 2 at q = (0, 0, 1/3), ×2, 23 cm⁻¹, 4.4 km/s, 9.6 ps, 2.4%. The modes nearest Γ also stand for the longer waves that the mesh misses, so their shares, and those of the lowest frequencies, depend on the mesh. The four-phonon rates are sampled at random, so the lifetime and share of a mode that is scattered mostly that way can be far off.", "It would be 23% higher without four-phonon scattering, the same with one isotope of each element, and the same by relaxation times. Tunnelling between modes gives 61% of it, or 1.0 W/(m K), which is left out of the shares of the heat above. Our own correction for the longest sound waves, which phono3py's mesh samples poorly, gives 6% of the conductivity. In grains of 100 nm, whose walls scatter every phonon, it is 1.66 W/(m K), or 96% as much. That includes 1.0 W/(m K) of tunnelling, which was calculated again with the walls' scattering added to the modes' widths. Of the heat in those grains, tunnelling aside, half is carried below 85 cm⁻¹ and nine tenths below 402, and the lowest three branches carry 42%. With tunnelling, the conductivity within such a grain is 1.73 W/(m K) along a, 1.73 along b and 1.53 along c. Tunnelling isn't calculated again for the mean values without four-phonon scattering and with one isotope of each element, but is held at 1.0 W/(m K).", "By the fitted force constants, the lowest optical mode at Γ is 60 cm⁻¹, moving the atoms mostly perpendicular to c, with 100% of its kinetic energy on O (69% on O2 and 31% on O1); and the lowest mode of the waves that double the cell, at q = (1/2, 0, 1/2), is 56 cm⁻¹, with 69% of its kinetic energy on O (40% on O1 and 29% on O2) and 17% on P. A mode can be low because its atoms are heavy, so these shares needn't show which atom is held most loosely.", "At 600 K its phonons are strongly damped. Heat then also shifts their frequencies, which is left out, and can change the value by a third or more.", "A separate calculation of its harmonic spectrum, by frozen waves, found no imaginary mode at its own wavevectors.", "The remaining notes are on the crystal's structure and ground state.", "Learned potentials relaxed some other structures of this formula and put them higher, and DFT didn't calculate them, so one may still be lower."]}, "run_times": {"this_property": ["Drawing of randomly displaced supercells: 2 s on 4 vCPUs (AMD EPYC).", "r²SCAN single point, 44 runs: from 9 s (108 atoms, 2 k-points) to 54 s (180 atoms, 4 k-points) on 16 vCPUs, summing to 15 min.", "r²SCAN DFPT permittivity and Born charges with their ground state (36 atoms, 3×3×3 k-mesh, further k-points of its own for the field's response): 19 s on 16 vCPUs (AMD EPYC).", "phono3py and FourPhonon, phonon Boltzmann transport with three-phonon scattering and randomly sampled four-phonon processes, after a fit of force constants to given forces (36 atoms, 225 three-phonon q-points): 9.7 min on 16 vCPUs (AMD EPYC).", "Together these used 6.6 vCPU-hours."]}}